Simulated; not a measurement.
{"formula": "LaHgO2Br", "space_group": "P2_1/m", "property": "band gap", "method": {"name": "HSE06, without phonons or spin–orbit coupling, but for the values that name the coupling", "program": "dft", "known_error": "In our tests on 150 semiconductors to which it gave 1 to 4 eV, HSE06 missed the measured gap by 0.3 eV on average, and was up to about 1 eV too narrow in ionic ones."}, "notes": ["The change that spin–orbit coupling makes to the gap is from HSE06 made self-consistent with it.", "In our tests on 16 gaps under 4 eV, HSE06 with the coupling was 0.2 eV narrower than measured on average, and it can be 1 eV narrower in an ionic crystal."], "structure": {"cell": {"a": 6.765, "b": 3.847, "c": 7.946, "beta": 98.17}, "sites": [["La", "2e", 0.1278, 0.25, 0.2071], ["Hg", "2e", 0.3766, 0.25, 0.8456], ["O", "2e", 0.0872, 0.25, 0.8875], ["O", "2e", 0.6718, 0.25, 0.8431], ["Br", "2e", 0.7641, 0.25, 0.455]], "relaxed_in": "r²SCAN", "starting_structure": "a calculated one from the Alexandria database"}, "values": {"band_gap_eV": 3.87, "gap_type": "direct", "valence_top_at": "Γ", "conduction_bottom_at": "Γ", "least_direct_gap_eV": 3.87, "band_gap_with_spin_orbit_eV": 3.76, "least_direct_gap_with_spin_orbit_eV": 3.76}, "ground_state": {"method": "r²SCAN", "program": "dft", "energy_above_hull_meV_per_atom": 20, "band_gap_eV": 2.95, "band_gap_with_spin_orbit_eV": 2.95, "magnetic_order": "none"}, "run_times": {"this_property": ["HSE06 single point with band energies, 2 runs (10 atoms): 9 s (18 k-points, bands at 1 k-point) and 38 s (50 k-points, bands at 8 k-points) on 16 vCPUs (Intel Xeon).", "HSE06+SOC single point with band energies (10 atoms, 18 k-points, bands at 1 k-point): 51 s on 16 vCPUs (Intel Xeon).", "Together these used 26 vCPU-minutes."]}}